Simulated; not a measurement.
{"formula": "TlCdCl3", "space_group": "Pnma", "property": "Seebeck coefficient against doping and temperature", "of": {"carriers": "holes"}, "method": {"name": "Boltzmann equation at a constant relaxation time, on HSE06's bands with spin–orbit coupling, as our own script fitted them to its levels and r²SCAN's", "program": "The DFT code and BoltzTraP2 26.3.1", "known_error": "In our only tests with gaps over 1 eV in r²SCAN, on three oxides and TiCoSb, whose gaps reach 2.2 eV, it fell short of all 14 measured coefficients, typically by a third. Our checks add no k-points between the lines that a note describes, so a value can occasionally be off by several times what they show, above all where many bands cross near an edge, as in a supercell."}, "notes": ["Each mass is that of one parabolic band with as many holes and the same conductivity or Seebeck coefficient.", "The values without an axis are for grains of all orientations side by side.", "While one sign of carrier conducts, the coefficient depends on how the relaxation time changes with energy, and not on its length. The second set of values has scattering in proportion to the density of states, which in doped crystals missed measurements by more, nearly always falling short, and sometimes had the wrong sign.", "The highest power factor is sought among the dopings of 10¹⁷ to 10²¹ per cm³ that give the coefficient the carriers' own sign, and leave the Fermi level within 0.5 eV of the gap.", "Doping only moves the Fermi level in the static crystal's bands, which is crude at 10²¹ per cm³. Phonon drag and polarons are left out, and whether the crystal can be so doped or so heated isn't calculated.", "The remaining notes are on the crystal's structure and ground state.", "Without spin–orbit coupling, the gap in r²SCAN+rVV10 of a halide of Tl or Pb is typically about 10% too narrow.", "With spin–orbit coupling a gap in r²SCAN+rVV10 is usually too narrow, so it needn't be nearer the real one than the gap without."], "values": {"net_doping_per_cm3": [1e+18, 1e+19, 1e+20, 1e+21], "seebeck_coefficient_microvolt_per_K": {"300 K": [591, 392, 195, 38], "600 K": [651, 453, 254, 73], "900 K": [687, 488, 290, 100]}, "seebeck_coefficient_with_scattering_by_density_of_states_microvolt_per_K": {"300 K": [584, 386, 190, 30], "600 K": [641, 443, 244, 54], "900 K": [670, 471, 272, 72]}, "seebeck_coefficient_by_axis_microvolt_per_K": {"a": {"300 K": [594, 396, 197, 34], "600 K": [648, 450, 251, 65], "900 K": [680, 482, 283, 91]}, "b": {"300 K": [586, 388, 193, 42], "600 K": [654, 456, 259, 81], "900 K": [694, 496, 298, 111]}, "c": {"300 K": [589, 390, 194, null], "600 K": [654, 456, 258, null], "900 K": [692, 493, 295, null]}}, "conductivity_over_relaxation_time_1e18_per_ohm_m_s": {"300 K": [0.021, 0.21, 2.1, 19], "600 K": [0.021, 0.21, 2.1, 19], "900 K": [0.02, 0.2, 2.0, 18]}, "conductivity_over_relaxation_time_by_axis_1e18_per_ohm_m_s": {"a": {"300 K": [0.035, 0.35, 3.6, 30], "600 K": [0.034, 0.34, 3.4, 29], "900 K": [0.032, 0.32, 3.1, 27]}, "b": {"300 K": [0.026, 0.26, 2.5, 25], "600 K": [0.025, 0.25, 2.5, 24], "900 K": [0.025, 0.24, 2.4, 23]}, "c": {"300 K": [0.0032, 0.032, 0.31, null], "600 K": [0.0031, 0.031, 0.31, null], "900 K": [0.003, 0.03, 0.3, null]}}, "fermi_level_below_the_valence_band_top_eV": {"300 K": [-0.12, -0.06, 0.01, 0.19], "600 K": [-0.29, -0.17, -0.04, 0.18], "900 K": [-0.46, -0.28, -0.1, 0.17]}, "conductivity_mass_in_electron_masses": {"300 K": [1.3, 1.3, 1.3, 1.5], "600 K": [1.4, 1.4, 1.4, 1.5], "900 K": [1.4, 1.4, 1.4, 1.6]}, "seebeck_mass_in_electron_masses": {"300 K": [2.1, 2.1, 2.0, 1.3], "600 K": [1.7, 1.7, 1.6, 1.2], "900 K": [1.5, 1.5, 1.5, 1.2]}, "highest_power_factor_over_relaxation_time_1e10_W_per_m_K2_s": {"300 K": 8.3, "600 K": 16, "900 K": 23}, "doping_at_that_power_factor_per_cm3": {"300 K": 1e+20, "600 K": 3e+20, "900 K": 4e+20}, "seebeck_coefficient_at_that_power_factor_microvolt_per_K": {"300 K": 166, "600 K": 170, "900 K": 173}, "gap_of_these_bands_eV": 3.75}, "structure": {"cell": {"a": 8.857, "b": 3.942, "c": 14.735}, "sites": [["Tl", "4c", 0.0702, 0.25, 0.176], ["Cd", "4c", 0.3323, 0.25, 0.9431], ["Cl", "4c", 0.2096, 0.25, 0.7876], ["Cl", "4c", 0.3341, 0.25, 0.5048], ["Cl", "4c", 0.4751, 0.25, 0.103]], "relaxed_in": "r²SCAN+rVV10", "starting_structure": "a calculated one from the Materials Project"}, "ground_state": {"method": "r²SCAN+rVV10", "program": "dft", "energy_above_hull_meV_per_atom": 0, "magnetic_order": "none"}, "notes_on_the_results": {"notes": ["The bands are r²SCAN's, corrected by a fit to HSE06's own levels at 36 k-points. Near the edges the fit misses a point that is left out of it by about 1 meV, on average.", "The bands have a gap of 3.75 eV, against a gap of 3.26 eV in r²SCAN with spin–orbit coupling.", "The sums count the calculated bands' states within 1.2 eV of the band edges, with BoltzTraP2's limit on the Fermi function's argument (fd._FD_XMAX) set to 60. For the second set, our script finds the mean squared velocity at each energy in bins of 0.005 meV, on up to eight randomly shifted k-meshes.", "BoltzTraP2 interpolated the bands from 636 k-points that symmetry leaves distinct, and misses further points near the edges by about 2 meV. The crystal's lattice planes lie up to 14.7 Å apart, so each k-point near a band edge was put on a line of 16 across the zone, at right angles to those planes. As a check, the sums were repeated with lines of half as many, and with a Fourier series that is smoother from one line to the next, each time with other random shifts. That changes the given tables of Seebeck coefficients and conductivities by 5% or less, with a coefficient's size taken as at least 86 μV/K and at most 500. Any that it changes by over 5%, or doesn't give, is null, as is an axis's coefficient wherever its conductivity is. So is any mass or power factor that rests on one, or itself changes by over 10%, or whose best doping isn't settled."]}, "run_times": {"this_property": ["r²SCAN single point, 2 runs (20 atoms): 19 s (20 k-points) and 37 s (84 k-points) on 4 vCPUs (AMD EPYC).", "r²SCAN single point with band energies, 6 runs (20 atoms, 20 k-points): from 9 s (bands at 18 k-points) to 15 s (bands at 45 k-points) on 16 vCPUs (AMD EPYC), summing to 67 s.", "r²SCAN+SOC single point with band energies, 8 runs (20 atoms, 20 k-points): from 20 s (bands at 6 k-points) to 94 s (bands at 43 k-points) on 16 vCPUs (Intel Xeon), summing to 8.5 min.", "Gaussian-process model of a hybrid's correction to the bands, 3 runs: 1 to 2 s each on 4 vCPUs (AMD EPYC), summing to 5 s.", "HSE06+SOC single point with band energies, 5 runs (20 atoms, 10 k-points, bands at 6 k-points, light settings): 61 s to 3.5 min each on 32 vCPUs, summing to 12 min.", "r²SCAN+SOC single point with band energies, 7 runs (20 atoms, 20 k-points): from 71 s (bands at 62 k-points) to 4.1 min (bands at 63 k-points) on 16 vCPUs (Intel Xeon), summing to 18 min.", "BoltzTraP2, band interpolation and Boltzmann transport, 3 runs (20 atoms, 10 bands): from 17 s to 19 s (both of those: 636 irreducible k-points) on 4 vCPUs (Intel Xeon), summing to 54 s.", "Together these used 14 vCPU-hours."]}}